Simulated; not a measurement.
{"formula": "YGaO3", "space_group": "C2/c", "property": "surface energy and band edges", "of": {"face": "(1 1 0)", "termination": "O, with Y at 0.60 Å beneath it as cut"}, "method": {"name": "r²SCAN on a slab, with HSE06 for the band edges that are marked so", "program": "dft", "known_error": "In our tests on ten faces, ionisation energies were on average 0.4 eV off in HSE06 and 0.8 in r²SCAN, and up to 1.1 and 1.7 too low (MgO), and seven faces' affinities 0.3 and 0.4 eV off on average, and up to 0.9 and 1.2; the surface energy is untested."}, "notes": ["The band edges are the crystal's own, and leave out the face's states in the gap.", "The cut parts a slightly buckled plane of atoms, and a face that ends in the whole plane can have very different values.", "The cut breaks 15.4 Y–O (2.26 to 2.40 Å) bonds per nm², for the two new faces together.", "The slab is bare and stoichiometric. A learned potential (PET-OMat) chose its cut and starting positions, from which r²SCAN relaxed it, with its middle held. A reconstruction may have been missed.", "The remaining notes are on the crystal's structure and ground state.", "Another structure of this formula, one from the Materials Project in space group P6_3cm, lies 17 meV per atom below the crystal.", "The gap in r²SCAN is typically 20 to 30% too narrow, by our tests."], "caution": "The crystal's structure or ground state is in some doubt; see the notes after the results.", "values": {"surface_energy_J_per_m2": 1.13, "ionisation_energy_eV": 6.65, "electron_affinity_eV": 2.62, "ionisation_energy_hse06_eV": 7.4, "electron_affinity_hse06_eV": 2.3, "gap_at_face_eV": 3.41, "filled_surface_states_above_valence_top_eV": 0.61, "tensile_surface_stress_averaged_over_directions_N_per_m": 1.7, "outer_atoms_move_out_from_slab_middle_A": {"O": -0.04}}, "structure": {"cell": {"a": 10.177, "b": 9.454, "c": 5.655, "beta": 101.61}, "sites": [["Y", "4e", 0, 0.0973, 0.25], ["Y", "4e", 0, 0.6925, 0.25], ["Ga", "8f", 0.2041, 0.4068, 0.2843], ["O", "8f", 0.1115, 0.1013, 0.6377], ["O", "8f", 0.1196, 0.258, 0.1169], ["O", "8f", 0.1442, 0.4416, 0.5726]], "relaxed_in": "r²SCAN", "starting_structure": "a calculated one from the Alexandria database", "slab": {"atoms": 60, "thickness_A": 20.6, "surface_cell": {"a": 5.65, "b": 6.94, "gamma": 81.5}}}, "ground_state": {"method": "r²SCAN", "program": "dft", "energy_above_hull_meV_per_atom": 55, "magnetic_order": "none"}, "notes_on_the_results": {"notes": ["The remaining notes are on the crystal's structure and ground state.", "Another structure of this formula, one built by analogy in space group Pnma, lies 24 meV per atom below the crystal."]}, "run_times": {"this_property": ["The learned potential PET-OMat, first guess at the structure, which DFT may not use (20 atoms): 10 s on 4 vCPUs (AMD EPYC).", "The learned potential PET-OMat, screening and relaxations of candidate slabs, 4 runs: from 2.7 min (at most 128 atoms, 1 face) to 15 min (at most 128 atoms, 16 faces) on 16 vCPUs (AMD EPYC), summing to 25 min.", "r²SCAN relaxation in a fixed cell, 6 runs (cell with vacuum): from 18 s (40 atoms, 9 k-points, 5 steps) to 37 s (60 atoms, 9 k-points, 6 steps) on 16 vCPUs, summing to 2.6 min.", "r²SCAN single point, 8 runs (cell with vacuum): from 8 s (40 atoms, 6 k-points) to 35 s (100 atoms, 12 k-points) on 16 vCPUs (AMD EPYC), summing to 2.4 min.", "r²SCAN single point, 4 runs: from 11 s (20 atoms, 45 k-points) to 31 s (40 atoms, 4 k-points, cell with vacuum) on 4 vCPUs, summing to 73 s.", "r²SCAN single point with band energies, 3 runs (cell with vacuum): from 31 s (60 atoms, 9 k-points, bands at 20 k-points) to 67 s (100 atoms, 12 k-points, bands at 18 k-points) on 16 vCPUs, summing to 2.7 min.", "r²SCAN single point with band energies, 2 runs (20 atoms, bands at 1 k-point): 8 s (24 k-points) and 9 s (36 k-points) on 4 vCPUs (Intel Xeon).", "HSE06 single point, 4 runs: from 13 s (20 atoms, 24 k-points) to 93 s (60 atoms, 6 k-points, cell with vacuum) on 16 vCPUs (AMD EPYC), summing to 3.0 min.", "Together these used 9.7 vCPU-hours.", "These runs were for 3 cuts of its faces together."]}}